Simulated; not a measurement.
{"formula": "TbPO4", "space_group": "I4_1/amd", "property": "the elastic constants, and the bulk, shear and Young's moduli", "method": {"name": "small strains, starting from the crystal as relaxed in PBEsol", "program": "our DFT code", "run_in": "PBEsol", "as_run": ["Our DFT code strained the relaxed crystal, in PBEsol."], "in_general": "The cell is strained slightly along each independent direction, its atoms are relaxed, and the elastic constants are read from the stresses, in the ground state's own method and magnetic order. The moduli are Hill's means for a dense polycrystal at 0 K. They say how a perfect crystal gives at first, and nothing of when it yields or breaks. Our DFT code, VASP or ABINIT gives the forces and stresses, and our own scripts fit the constants to them. Outside our DFT code they also relax the atoms, and they correct VASP's stress for its cutoff.", "caveats": ["Our PAW files hold the 4f electrons of Tb in the core, as those of a trivalent ion, so its 4f moments and levels are left out unless a method treats that shell by name."]}, "notes": ["Our DFT code strained the relaxed crystal, in PBEsol."], "caution": "Some of these results are doubtful; see the notes after them.", "values": {"bulk_modulus_in_GPa": 150, "shear_modulus_in_GPa": 63, "Young's_modulus_in_GPa": 165}, "structure": {"origin_choice": 2, "cell": {"a": 6.917, "c": 6.023}, "sites": [["Tb", "4a", 0, 0.75, 0.125], ["P", "4b", 0, 0.25, 0.375], ["O", "16h", 0, 0.0749, 0.2147]], "relaxed_in": "PBEsol", "starting_structure": "a measured one from the Crystallography Open Database"}, "notes_on_the_results": {"notes": ["Elastic constants in GPa (atoms relaxed under strains of about 1%, x along a and y in the plane of a and b): C₁₁ = 279, C₁₂ = 31.9, C₁₃ = 99.7, C₃₃ = 370, C₄₄ = 71.0, C₆₆ = 16.6.", "A polycrystal, by Hill's mean: bulk modulus 150 GPa, shear modulus 62.5 GPa, Young's modulus 165 GPa, Poisson's ratio 0.32. The crystal is so anisotropic that the mean is only a rough guide, since Reuss's and Voigt's bounds put the shear modulus between 47.0 and 78.1 GPa."]}, "run_times": {"this_calculation": ["Our DFT code, PBEsol relaxation in a fixed cell for the elastic constants, 4 runs (12 atoms, 5×5×5 k-mesh): from 10 s (4 steps) to 20 s (6 steps) on 4 vCPUs (AMD EPYC), summing to 59 s."]}}